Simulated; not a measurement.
{"subject": "A step of wet etching: the Si–Si bond of SiH₂–Si on an edge of a ten-atom cage cut from silicon and capped with H, as on a (100) face, attacked in water by NH₂O⁻, with 3 further water molecules", "context": "The cluster is a free molecule that stands for one site of silicon, with no lattice to hold it. The etchant is met in alkalis with hydroxylamine. Clusters and etchants are crossed systematically, so this needn't be a workable etch, and one step's rate isn't a film's etch rate.", "cluster_smiles": "[SiH2]1[SiH]2[SiH2][SiH]3[SiH2][SiH]1[SiH2][SiH:2]([SiH2]2)[SiH2:1]3", "etchant_smiles": "[O-:3]N", "numbered_atoms": "1 is the centre, 2 leaves it, and 3 or an atom like it attacks. Protons on N, O, S and halogens are free to move, so the names are of the starting forms.", "total_charge": -1, "method": {"search": "A learned potential (OrbMol-v2), with a correction for the solvent that we fitted to DFT, searched at random for the complexes, intermediates and saddles, with protons passing directly or by way of the other molecules. It kept only paths on which the named etchant breaks the named bond, though a water may bind the centre too, and which leave the cluster's other bonds whole. So an attack by another of the molecules, on another bond or on a capping group may be faster. Most of that search ran on a quicker network that we taught to copy the potential, which then refined the lowest. All structures are closed shells, so no path by way of radicals, or of the solid's own electrons and holes, was searched.", "structures_and_vibrations": "B3LYP-D4 in PySCF, in a C-PCM continuum of water with SMD's radii (but at least 2 Å for metals), then converged the lowest candidates, followed each saddle downhill to both its ends by relaxations in short steps, and gave the vibrations, by differences of its forces. Its basis is def2-SVP on H to F, and def2-TZVP on heavier atoms without the main groups' f functions, with diffuse functions on N, chalcogens and halogens. Every structure, vibration and energy here is from DFT or beyond. ", "energies": "Final energies are single points by PySCF, in the def2-TZVPD basis with density fitting, in SMD's continuum of water at 25 °C, with SMD18's radii for Br and I and at least 2 Å for each metal. Elements past Kr have def2's scalar-relativistic core potentials, and there is no other relativity, no spin–orbit coupling and no counterpoise correction. The second continuum is C-PCM, with 1.2 times the van der Waals radii (1.32 Å for H, and at least 2.4 Å for metals) and no surface tensions. The values in a vacuum are on the same structures. There most ions with two or more negative charges don't bind their last electrons, which only the basis holds in. CCSD(T) is a composite estimate of its basis limit in a vacuum, with ωB97M-V's solvation energy added: Hartree–Fock in quadruple zeta, MP2's correlation extrapolated from triple and quadruple zeta (both by PySCF), and Psi4's DLPNO-CCSD(T) less its local MP2 in triple zeta, with its normal cut-offs, but for a tight one on pairs and looser ones on triples. The bases are jun-cc-pV(n+d)Z for H, B to F and Al to Cl, cc-pwCVnZ for the d block, and aug-cc-pwCVnZ less its highest diffuse shell for the heavier p block, with core potentials from Cu on. The d block's outer cores and the heavier p block's d shells are correlated, and other cores are frozen. On 14 small reactions of ours, the local approximation was 0.014 eV (0.6% of their mean size) from canonical CCSD(T) on average, and at most 0.04 eV (3%), and bound every complex a little too weakly.", "charges_and_bond_orders": "Charges, Wiberg's bond orders (both in intrinsic atomic orbitals) and frontier levels are ωB97M-V's in SMD. Atoms are numbered by their lines in that point's own structure, and angles are in degrees.", "free_energies": "A free energy adds to each method's energy the zero-point and thermal terms of a rigid rotor and harmonic oscillator, with Grimme's free-rotor entropy for soft modes, at 1 mol/L. Each state is the lowest arrangement that was found for it, with no symmetry number or entropy of conformers, so values are for one bond. Changes of conformer and of hydrogen bonds, the moves of protons away from an intermediate's centre or within the reactants' and products' complexes, and a metal's uptake of water are all taken to be fast.", "barriers_and_rates": "The barrier is the largest rise in free energy along the path, from the separate reactants, their complex, or any intermediate that is reached before that rise's top. B3LYP-D4, with estimated thermal terms, judges which minima off the path are so reached. But where such a minimum seemed deep enough to raise the barrier, and its way in lay within about 30 kJ/mol of that top, ωB97M-V at 25 °C settles it for all methods. Every method's barrier is along the path that is lowest by ωB97M-V, which needn't be its own lowest. Rates are Eyring's, with no tunnelling or recrossing. The continuum is that of pure water at 25 °C at every temperature, which is a rough stand-in for a hot or concentrated bath, and its own entropy is counted in the energy. Bringing molecules together costs a gas's entropy here, so a barrier from the separate reactants probably grows too fast with temperature, by roughly 15 kJ/mol in 100 K, and these rates give no reliable activation energy."}, "known_errors": "These calculations missed their check against measurements, in every method. On 31 measured rates of molecules in water, ωB97M-V's barriers are 13 kJ/mol (17%) off on average, which is over a hundredfold in rate. It orders 49 of 53 clearly different pairs of molecules' rates rightly, but its differences are about as far off as the measured ones are large. Against 19 etch rates of Si, Ge and their compounds, each taken as one site's barrier, it's 27 kJ/mol (30%) off, and orders only 16 of 21 clear pairs rightly, so it doesn't predict selectivities. Its 22 activation energies are 30 kJ/mol (51%) too low on average. No molecule tested an oxidation, fluoride's attack on Si, or any bond of Si or Ge but Si–O, and nothing tested HfO₂, ZrO₂, a low-k film or any III–V compound but AlN. For Si–Si and Si–H bonds, ωB97M-V's barriers are 4 kJ/mol (5%) off on average against five etch rates of silicon, in baths with no oxidant. In our own tests, three new searches in place of the one, with an earlier and less thorough way of following them up, moved 102 barriers by 4 kJ/mol (6%) on average, 13 of them by over 10, and by at most 26. Converging and vibrating the structures again in a triple-zeta basis on every atom moved 21 smaller cases' barriers by 1.2 kJ/mol (1.4%) on average, and by at most 4. The forces leave out the grid's response. Adding it, on a finer grid, moved 34 structures' free energies by 0.3 kJ/mol on average (0.4% of a typical barrier), and by at most 3.", "separate_reactants": {"about": "The zero of every level is the cluster alone at 1 mol/L, and the etchant together with its waters at 1 mol/L, each in the continuum. The etchant's waters are arranged as in a further search, for forms with fewer hydrogen bonds, whose softer vibrations lower the free energy. ", "cluster": {"centre": "Si10", "centre's_charge": 0.24, "centre's_neighbours": [{"atoms": "Si10–Si8", "group": "SiH(Si)(Si), which leaves", "length_ang": 2.347, "bond_order": 0.99, "charge": 0.03}, {"atoms": "Si10–Si4", "group": "SiH(Si)(Si)", "length_ang": 2.348, "bond_order": 0.99, "charge": 0.03, "angle_from_the_leaving_atom": 110}, {"atoms": "Si10–H25", "group": "H", "length_ang": 1.49, "bond_order": 0.96, "charge": -0.1, "angle_from_the_leaving_atom": 110}, {"atoms": "Si10–H26", "group": "H", "length_ang": 1.49, "bond_order": 0.96, "charge": -0.1, "angle_from_the_leaving_atom": 110}], "highest_filled_eV": -9.508, "lowest_empty_eV": 0.382}, "etchant_with_its_waters": {"molecules": "H₂NO⁻ + 3 H₂O", "highest_filled_eV": -8.154, "imaginary_modes_counted_as_real_per_cm": ["20i"]}}, "mechanism": "associative: the centre takes a new group, and the bond breaks afterwards", "lowest_path_found": [{"point": "the reactants' complex", "molecules": "Si₁₀H₁₆ + H₂NO⁻ + 3 H₂O", "free_energy_at_25_C_kJ_per_mol": {"ωB97M-V": 29.3, "PBE0-D3(BJ)": 38.5, "r²SCAN-D4": 31.5, "LC-ωPBE-D3(BJ)": 35.0, "ωB97M-V in C-PCM": 35.7}, "energy_without_thermal_terms_by_ωB97M-V_kJ_per_mol": -42.4, "centre": "Si10", "centre's_charge": 0.26, "centre's_neighbours": [{"atoms": "Si10–Si8", "group": "SiH(Si)(Si), which leaves", "length_ang": 2.337, "bond_order": 0.99, "charge": 0.05}, {"atoms": "Si10–Si4", "group": "SiH(Si)(Si)", "length_ang": 2.34, "bond_order": 0.99, "charge": 0.04, "angle_from_the_leaving_atom": 110}, {"atoms": "Si10–H30", "group": "H", "length_ang": 1.483, "bond_order": 0.95, "charge": -0.11, "angle_from_the_leaving_atom": 115}, {"atoms": "Si10–H31", "group": "H", "length_ang": 1.502, "bond_order": 0.92, "charge": -0.15, "angle_from_the_leaving_atom": 105}]}, {"point": "saddle 1", "what": "Between the two ends of its descents, Si10–O11 forms.", "unstable_mode_per_cm": "69i", "that_mode_mostly_changes": ["Si10–O11"], "free_energy_at_25_C_kJ_per_mol": {"ωB97M-V": 29.7, "PBE0-D3(BJ)": 39.4, "r²SCAN-D4": 32.9, "LC-ωPBE-D3(BJ)": 37.2, "ωB97M-V in C-PCM": 34.5}, "energy_without_thermal_terms_by_ωB97M-V_kJ_per_mol": -45.4, "centre": "Si10", "centre's_charge": 0.3, "centre's_neighbours": [{"atoms": "Si10–Si8", "group": "SiH(Si)(Si), which leaves", "length_ang": 2.338, "bond_order": 0.98, "charge": 0.04}, {"atoms": "Si10–Si4", "group": "SiH(Si)(Si)", "length_ang": 2.341, "bond_order": 0.97, "charge": 0.04, "angle_from_the_leaving_atom": 111}, {"atoms": "Si10–O11", "group": "O(N)", "length_ang": 2.451, "bond_order": 0.14, "charge": -0.65, "hydrogen_bonds_accepted": 2, "angle_from_the_leaving_atom": 83}, {"atoms": "Si10–H30", "group": "H", "length_ang": 1.487, "bond_order": 0.93, "charge": -0.12, "angle_from_the_leaving_atom": 119}, {"atoms": "Si10–H31", "group": "H", "length_ang": 1.523, "bond_order": 0.86, "charge": -0.2, "angle_from_the_leaving_atom": 100}]}, {"point": "intermediate 1", "what": "an adduct", "molecules": "Si₁₀H₁₈NO⁻ + 3 H₂O", "free_energy_at_25_C_kJ_per_mol": {"ωB97M-V": 8.0, "PBE0-D3(BJ)": 11.6, "r²SCAN-D4": 9.6, "LC-ωPBE-D3(BJ)": 20.7, "ωB97M-V in C-PCM": 6.7}, "energy_without_thermal_terms_by_ωB97M-V_kJ_per_mol": -61.7, "centre": "Si10", "centre's_charge": 0.53, "centre's_neighbours": [{"atoms": "Si10–Si8", "group": "SiH(Si)(Si), which leaves", "length_ang": 2.358, "bond_order": 0.94, "charge": -0.03}, {"atoms": "Si10–Si4", "group": "SiH(Si)(Si)", "length_ang": 2.504, "bond_order": 0.74, "charge": -0.1, "angle_from_the_leaving_atom": 96}, {"atoms": "Si10–O11", "group": "O(N)", "length_ang": 1.89, "bond_order": 0.38, "charge": -0.61, "hydrogen_bonds_accepted": 2, "angle_from_the_leaving_atom": 93}, {"atoms": "Si10–H30", "group": "H", "length_ang": 1.501, "bond_order": 0.89, "charge": -0.17, "angle_from_the_leaving_atom": 117}, {"atoms": "Si10–H31", "group": "H", "length_ang": 1.497, "bond_order": 0.88, "charge": -0.17, "angle_from_the_leaving_atom": 119}]}, {"point": "saddle 2", "what": "Between the two ends of its descents, Si10–Si8 breaks.", "unstable_mode_per_cm": "37i", "that_mode_mostly_changes": ["Si8–Si10"], "free_energy_at_25_C_kJ_per_mol": {"ωB97M-V": 37.4, "PBE0-D3(BJ)": 55.3, "r²SCAN-D4": 54.7, "LC-ωPBE-D3(BJ)": 68.0, "ωB97M-V in C-PCM": 40.3}, "energy_without_thermal_terms_by_ωB97M-V_kJ_per_mol": -25.8, "centre": "Si10", "centre's_charge": 0.85, "centre's_neighbours": [{"atoms": "Si10–Si8", "group": "SiH(Si)(Si), which leaves", "length_ang": 4.322, "bond_order": 0, "charge": -0.41}, {"atoms": "Si10–Si4", "group": "SiH(Si)(Si)", "length_ang": 2.352, "bond_order": 0.96, "charge": -0.04, "angle_from_the_leaving_atom": 73}, {"atoms": "Si10–O11", "group": "O(N)", "length_ang": 1.706, "bond_order": 0.66, "charge": -0.62, "hydrogen_bonds_accepted": 1, "angle_from_the_leaving_atom": 141}, {"atoms": "Si10–H30", "group": "H", "length_ang": 1.48, "bond_order": 0.93, "charge": -0.14, "angle_from_the_leaving_atom": 116}, {"atoms": "Si10–H31", "group": "H", "length_ang": 1.475, "bond_order": 0.92, "charge": -0.15, "angle_from_the_leaving_atom": 48}]}, {"point": "intermediate 2", "what": "an intermediate with the bond broken and a new group on the centre", "molecules": "Si₁₀H₁₈NO⁻ + 3 H₂O", "free_energy_at_25_C_kJ_per_mol": {"ωB97M-V": 13.0, "PBE0-D3(BJ)": 20.7, "r²SCAN-D4": 22.9, "LC-ωPBE-D3(BJ)": 35.0, "ωB97M-V in C-PCM": 8.9}, "energy_without_thermal_terms_by_ωB97M-V_kJ_per_mol": -52.6, "centre": "Si10", "centre's_charge": 0.7, "centre's_neighbours": [{"atoms": "Si10–Si8", "group": "SiH(Si)(Si), which leaves", "length_ang": 2.905, "bond_order": 0.39, "charge": -0.27}, {"atoms": "Si10–Si4", "group": "SiH(Si)(Si)", "length_ang": 2.337, "bond_order": 0.96, "charge": 0.01, "angle_from_the_leaving_atom": 86}, {"atoms": "Si10–O11", "group": "O(N)", "length_ang": 1.755, "bond_order": 0.54, "charge": -0.68, "hydrogen_bonds_accepted": 0, "angle_from_the_leaving_atom": 178}, {"atoms": "Si10–H30", "group": "H", "length_ang": 1.483, "bond_order": 0.9, "charge": -0.17, "angle_from_the_leaving_atom": 78}, {"atoms": "Si10–H31", "group": "H", "length_ang": 1.485, "bond_order": 0.9, "charge": -0.17, "angle_from_the_leaving_atom": 79}]}, {"point": "held point 1", "what": "No lower saddle was found for this part, in which Si10–O15 forms. In its place this is the structure relaxed with Si10–O15 held apart, from which DFT falls to the bonded side when it's let go.", "force_left_on_that_bond_eV_per_ang": 0.0, "free_energy_at_25_C_kJ_per_mol": {"ωB97M-V": 44.7, "PBE0-D3(BJ)": 61.7, "r²SCAN-D4": 60.8, "LC-ωPBE-D3(BJ)": 76.4, "ωB97M-V in C-PCM": 44.7}, "energy_without_thermal_terms_by_ωB97M-V_kJ_per_mol": -18.9, "note": "By ωB97M-V, with the thermal terms, it lies under a neighbouring minimum, and so is no barrier from that side.", "centre": "Si10", "centre's_charge": 0.83, "centre's_neighbours": [{"atoms": "Si10–Si8", "group": "SiH(Si)(Si), which leaves", "length_ang": 4.35, "bond_order": 0, "charge": -0.42}, {"atoms": "Si10–Si4", "group": "SiH(Si)(Si)", "length_ang": 2.346, "bond_order": 0.96, "charge": -0.04, "angle_from_the_leaving_atom": 72}, {"atoms": "Si10–O11", "group": "O(N)", "length_ang": 1.71, "bond_order": 0.67, "charge": -0.61, "hydrogen_bonds_accepted": 1, "angle_from_the_leaving_atom": 139}, {"atoms": "Si10–O15", "group": "OH₂", "length_ang": 3.37, "bond_order": 0, "charge": -0.81, "hydrogen_bonds_accepted": 0, "angle_from_the_leaving_atom": 50}, {"atoms": "Si10–H30", "group": "H", "length_ang": 1.485, "bond_order": 0.92, "charge": -0.15, "angle_from_the_leaving_atom": 112}, {"atoms": "Si10–H31", "group": "H", "length_ang": 1.476, "bond_order": 0.94, "charge": -0.13, "angle_from_the_leaving_atom": 51}]}, {"point": "intermediate 3", "what": "an intermediate with the bond broken and a new group on the centre", "molecules": "Si₁₀H₂₀NO₂⁻ + 2 H₂O", "free_energy_at_25_C_kJ_per_mol": {"ωB97M-V": 44.9, "PBE0-D3(BJ)": 62.1, "r²SCAN-D4": 58.7, "LC-ωPBE-D3(BJ)": 76.7, "ωB97M-V in C-PCM": 40.5}, "energy_without_thermal_terms_by_ωB97M-V_kJ_per_mol": -28.4, "centre": "Si10", "centre's_charge": 0.84, "centre's_neighbours": [{"atoms": "Si10–Si8", "group": "SiH(Si)(Si), which leaves", "length_ang": 4.811, "bond_order": 0, "charge": -0.41}, {"atoms": "Si10–Si4", "group": "SiH(Si)(Si)", "length_ang": 2.352, "bond_order": 0.95, "charge": -0.03, "angle_from_the_leaving_atom": 66}, {"atoms": "Si10–O11", "group": "O(N)", "length_ang": 1.754, "bond_order": 0.58, "charge": -0.63, "hydrogen_bonds_accepted": 1, "angle_from_the_leaving_atom": 145}, {"atoms": "Si10–O15", "group": "OH₂", "length_ang": 2.31, "bond_order": 0.21, "charge": -0.73, "hydrogen_bonds_accepted": 0, "angle_from_the_leaving_atom": 38}, {"atoms": "Si10–H30", "group": "H", "length_ang": 1.483, "bond_order": 0.91, "charge": -0.16, "angle_from_the_leaving_atom": 116}, {"atoms": "Si10–H31", "group": "H", "length_ang": 1.476, "bond_order": 0.92, "charge": -0.15, "angle_from_the_leaving_atom": 68}]}, {"point": "saddle 3", "what": "Between the two ends of its descents, H38 moves from O15 to Si8.", "unstable_mode_per_cm": "993i", "that_mode_mostly_changes": ["O15–H38", "Si8–H38"], "free_energy_at_25_C_kJ_per_mol": {"ωB97M-V": 57.9, "PBE0-D3(BJ)": 65.3, "r²SCAN-D4": 54.4, "LC-ωPBE-D3(BJ)": 78.4, "ωB97M-V in C-PCM": 54.8}, "energy_without_thermal_terms_by_ωB97M-V_kJ_per_mol": -9.1, "centre": "Si10", "centre's_charge": 0.88, "centre's_neighbours": [{"atoms": "Si10–Si8", "group": "SiH(Si)(Si), which leaves", "length_ang": 4.316, "bond_order": 0, "charge": -0.2}, {"atoms": "Si10–Si4", "group": "SiH(Si)(Si)", "length_ang": 2.366, "bond_order": 0.92, "charge": -0.05, "angle_from_the_leaving_atom": 77}, {"atoms": "Si10–O11", "group": "O(N)", "length_ang": 1.831, "bond_order": 0.49, "charge": -0.62, "hydrogen_bonds_accepted": 1, "angle_from_the_leaving_atom": 141}, {"atoms": "Si10–O15", "group": "OH₂", "length_ang": 1.904, "bond_order": 0.42, "charge": -0.79, "hydrogen_bonds_accepted": 0, "angle_from_the_leaving_atom": 40}, {"atoms": "Si10–H30", "group": "H", "length_ang": 1.494, "bond_order": 0.89, "charge": -0.19, "angle_from_the_leaving_atom": 128}, {"atoms": "Si10–H31", "group": "H", "length_ang": 1.485, "bond_order": 0.89, "charge": -0.19, "angle_from_the_leaving_atom": 66}], "other_changing_bonds": [{"atoms": "Si8–H38", "length_ang": 1.845, "bond_order": 0.54}, {"atoms": "O15–H38", "length_ang": 1.257, "bond_order": 0.38}]}, {"point": "the products' complex", "molecules": "Si₁₀H₂₀NO₂⁻ + 2 H₂O", "free_energy_at_25_C_kJ_per_mol": {"ωB97M-V": -43.9, "PBE0-D3(BJ)": -16.1, "r²SCAN-D4": -30.2, "LC-ωPBE-D3(BJ)": -21.9, "ωB97M-V in C-PCM": -43.5}, "energy_without_thermal_terms_by_ωB97M-V_kJ_per_mol": -111.4, "centre": "Si10", "centre's_charge": 0.94, "centre's_neighbours": [{"atoms": "Si10–Si8", "group": "SiH₂(Si)(Si), which leaves", "length_ang": 7.106, "bond_order": 0, "charge": 0.21}, {"atoms": "Si10–Si4", "group": "SiH(Si)(Si)", "length_ang": 2.381, "bond_order": 0.87, "charge": -0.06}, {"atoms": "Si10–O11", "group": "O(N)", "length_ang": 1.876, "bond_order": 0.46, "charge": -0.63, "hydrogen_bonds_accepted": 1}, {"atoms": "Si10–O15", "group": "OH", "length_ang": 1.787, "bond_order": 0.54, "charge": -0.98, "hydrogen_bonds_accepted": 0}, {"atoms": "Si10–H30", "group": "H", "length_ang": 1.498, "bond_order": 0.87, "charge": -0.21}, {"atoms": "Si10–H31", "group": "H", "length_ang": 1.499, "bond_order": 0.87, "charge": -0.21}]}], "barrier": {"at_25_C_kJ_per_mol": {"ωB97M-V": 57.9, "PBE0-D3(BJ)": 65.3, "r²SCAN-D4": 60.8, "LC-ωPBE-D3(BJ)": 78.4, "ωB97M-V in C-PCM": 54.8}, "range_over_the_methods_kJ_per_mol": 23.6, "that_range_as_percent_of_ωB97M-V's_barrier": 41, "by_ωB97M-V_it_runs": "from the separate reactants to saddle 3", "its_parts_by_ωB97M-V_kJ_per_mol": {"energy_in_a_vacuum": -110.2, "the_continuum": 101.0, "zero_point_energy": 4.7, "thermal_enthalpy": -4.1, "minus_T_times_entropy": 66.4}, "the_same_rise_by_the_structures'_B3LYP-D4_kJ_per_mol": 82.5}, "rates": [{"celsius": 25, "barrier_by_ωB97M-V_kJ_per_mol": 57.9, "log10_of_the_rate_per_second_with_1_mol_per_L_of_etchant": {"ωB97M-V": 2.7, "PBE0-D3(BJ)": 1.3, "r²SCAN-D4": 2.1, "LC-ωPBE-D3(BJ)": -1.0, "ωB97M-V in C-PCM": 3.2}, "log10_of_the_dilute_rate_constant_from_the_separate_reactants_by_ωB97M-V_L_per_mol_s": 2.7}, {"celsius": 80, "barrier_by_ωB97M-V_kJ_per_mol": 69.9, "log10_of_the_rate_per_second_with_1_mol_per_L_of_etchant": {"ωB97M-V": 2.5, "PBE0-D3(BJ)": 1.4, "r²SCAN-D4": 2.4, "LC-ωPBE-D3(BJ)": -0.5, "ωB97M-V in C-PCM": 3.0}}], "net_reaction": {"about": "That bond's reaction with the neutral reagent, between separate molecules in the continuum with no explicit water, each at 1 mol/L but for water, which is pure. Against eight measured equilibria, ωB97M-V's net reactions are 28 kJ/mol (109%) too favourable for the four in which HF replaces a borate's OH, and 6 (47%) off on average for the rest.", "smiles": "NO + [SiH2]1[SiH]2[SiH2][SiH]3[SiH2][SiH]1[SiH2][SiH]([SiH2]2)[SiH2]3 >> NO[SiH2][SiH]1[SiH2][SiH]2[SiH2][SiH2][SiH2][SiH]([SiH2]1)[SiH2]2", "free_energy_at_25_C_kJ_per_mol": {"ωB97M-V": -22.8, "PBE0-D3(BJ)": -1.3, "r²SCAN-D4": -16.1, "LC-ωPBE-D3(BJ)": -4.9, "CCSD(T)": -15.1, "ωB97M-V in C-PCM": -21.0}, "energy_without_thermal_terms_by_ωB97M-V_kJ_per_mol": -56.8}, "other_saddles_or_held_points": {"about": "These are the structures' own B3LYP-D4 energies, with no thermal terms, above the reactants' complex. None is on the paths above.", "list": [{"between": ["the reactants' complex", "an adduct"], "is_a_saddle": true, "energy_kJ_per_mol": 12.8, "changing_bonds_ang": ["Si–O 2.31"]}, {"between": ["an adduct", "a side reaction's product"], "is_a_saddle": true, "energy_kJ_per_mol": 26.5, "changing_bonds_ang": ["Si–Si 2.52", "Si–O 1.79"]}, {"between": ["the products' complex", "an intermediate with the bond broken and a new group on the centre"], "is_a_saddle": true, "energy_kJ_per_mol": 38.0, "changing_bonds_ang": ["Si–H 1.80", "N–H 1.42"]}, {"between": ["an adduct", "a side reaction's product"], "is_a_saddle": true, "energy_kJ_per_mol": 41.1, "changing_bonds_ang": ["Si–Si 2.53", "Si–O 2.49"]}, {"between": ["the products' complex", "intermediate 2"], "is_a_saddle": true, "energy_kJ_per_mol": 52.7, "changing_bonds_ang": ["Si–H 1.81", "Si–O 1.91", "O–H 1.31"]}]}, "starts_in_the_search": 9096, "series": ["A bond on an edge of a ten-atom cage cut from silicon and capped with H, as on a (100) face, in which what changes is the centre's groups", "Si–Si bonds of a centre with H in cages cut from silicon, in which what changes is the site", "MH₂–M′ in a ten-atom cage, as on a (100) face, in which what changes is the elements", "SiH₂–Si on an edge of a ten-atom cage cut from silicon and capped with H, as on a (100) face with each etchant"], "structures_ang": {"the separate cluster": ["Si 2.608 -0.470 -0.555", "Si 1.339 -1.629 1.045", "Si -0.480 -2.666 -0.016", "Si -1.821 -1.046 -1.058", "Si -0.543 0.114 -2.649", "Si 1.279 1.159 -1.601", "Si 0.479 2.664 0.014", "Si -0.793 1.516 1.619", "Si 0.545 -0.113 2.651", "Si -2.605 0.468 0.556", "H 3.126 -1.426 -1.574", "H 3.776 0.179 0.103", "H 2.189 -2.660 1.708", "H -1.287 -3.418 0.986", "H 0.016 -3.638 -1.030", "H -2.979 -1.706 -1.727", "H -0.052 -0.833 -3.688", "H -1.392 1.138 -3.322", "H 2.089 1.896 -2.615", "H -0.364 3.701 -0.643", "H 1.624 3.352 0.674", "H -1.299 2.478 2.642", "H -0.253 -0.840 3.678", "H 1.694 0.539 3.339", "H -3.433 -0.253 1.562", "H -3.466 1.494 -0.097"], "the reactants' complex": ["Si 3.850 -0.220 0.197", "Si 1.883 -0.159 1.482", "Si 0.654 -2.064 0.896", "Si -0.020 -1.920 -1.341", "Si 1.951 -1.982 -2.621", "Si 3.308 -0.140 -2.088", "Si 2.144 1.850 -2.542", "Si 0.172 1.917 -1.264", "Si 0.845 1.876 0.975", "Si -1.100 0.071 -1.927", "O -1.678 0.218 0.942", "N -2.643 1.267 0.984", "O -1.441 -0.122 3.524", "O -3.218 -1.844 0.666", "O -4.289 0.782 3.080", "H 4.616 -1.468 0.477", "H 4.733 0.932 0.538", "H 2.256 -0.209 2.927", "H -0.469 -2.331 1.826", "H 1.583 -3.230 1.001", "H -0.857 -3.101 -1.707", "H 2.707 -3.239 -2.356", "H 1.631 -1.955 -4.077", "H 4.560 -0.188 -2.900", "H 3.019 3.014 -2.222", "H 1.831 1.916 -3.998", "H -0.544 3.191 -1.572", "H -0.194 2.310 1.940", "H 1.934 2.901 1.089", "H -2.546 0.145 -1.607", "H -1.049 0.086 -3.427", "H -2.136 2.151 1.121", "H -3.059 1.345 0.048", "H -2.354 0.115 3.763", "H -1.454 -0.023 2.513", "H -3.578 -1.775 -0.229", "H -2.585 -1.045 0.755", "H -4.735 -0.053 2.878", "H -3.727 0.983 2.255"], "saddle 1": ["Si -0.505 -0.655 -3.791", "Si -0.954 -1.546 -1.662", "Si 1.138 -1.962 -0.685", "Si 2.232 0.069 -0.302", "Si 2.688 0.958 -2.429", "Si 0.682 1.362 -3.583", "Si -0.642 2.892 -2.392", "Si -1.102 2.027 -0.258", "Si -2.291 0.035 -0.559", "Si 0.953 1.687 0.805", "O -0.216 -0.201 1.843", "N -1.018 0.329 2.893", "O -1.305 -2.672 2.071", "O -1.489 -1.572 4.772", "O 1.798 -1.214 3.167", "H 0.294 -1.625 -4.593", "H -1.777 -0.409 -4.528", "H -1.707 -2.825 -1.832", "H 1.929 -2.745 -1.681", "H 1.041 -2.801 0.535", "H 3.534 -0.169 0.388", "H 3.518 0.011 -3.230", "H 3.457 2.231 -2.320", "H 0.982 1.900 -4.944", "H -1.899 3.140 -3.155", "H 0.075 4.195 -2.288", "H -1.948 3.018 0.475", "H -3.438 0.305 -1.480", "H -2.888 -0.479 0.700", "H 1.059 1.904 2.272", "H 1.699 2.923 0.321", "H -1.904 0.648 2.480", "H -0.557 1.185 3.232", "H -0.879 -1.793 1.864", "H -1.479 -2.595 3.028", "H -1.297 -0.816 4.121", "H -0.637 -1.758 5.194", "H 1.827 -2.148 2.919", "H 1.026 -0.834 2.631"], "intermediate 1": ["Si 3.452 -1.752 -2.516", "Si 1.493 -2.880 -1.888", "Si 1.558 -3.319 0.414", "Si 1.564 -1.270 1.564", "Si 3.664 -0.352 1.052", "Si 3.696 0.194 -1.228", "Si 1.848 1.578 -1.626", "Si -0.174 0.524 -1.065", "Si -0.337 -1.470 -2.293", "Si -0.476 0.147 1.244", "O -2.114 1.089 1.277", "N -2.072 2.504 1.137", "O -4.544 3.402 1.972", "O -3.997 0.858 3.258", "O -4.079 0.172 -0.361", "H 4.633 -2.641 -2.316", "H 3.407 -1.405 -3.966", "H 1.360 -4.128 -2.698", "H 2.727 -4.203 0.705", "H 0.342 -4.119 0.756", "H 1.681 -1.669 3.013", "H 4.821 -1.248 1.357", "H 3.904 0.908 1.819", "H 4.954 0.898 -1.623", "H 1.992 2.839 -0.840", "H 1.808 1.972 -3.065", "H -1.249 1.419 -1.605", "H -0.414 -1.151 -3.749", "H -1.602 -2.177 -1.939", "H 0.098 1.169 2.180", "H -1.309 -1.015 1.691", "H -1.307 2.845 1.735", "H -1.788 2.712 0.172", "H -5.162 3.268 1.238", "H -3.648 3.131 1.608", "H -4.424 1.703 3.014", "H -3.264 0.810 2.597", "H -3.694 0.156 -1.249", "H -3.347 0.501 0.222"], "saddle 2": ["Si 3.699 1.464 0.143", "Si 3.349 -0.607 1.181", "Si 1.338 -0.533 2.397", "Si -0.523 0.524 1.405", "Si 0.069 2.256 -0.076", "Si 1.955 1.800 -1.387", "Si 1.639 -0.083 -2.757", "Si 1.175 -2.058 -1.559", "Si 3.269 -2.244 -0.500", "Si -2.314 -0.811 0.666", "O -3.672 0.215 0.550", "N -3.673 1.094 -0.587", "O -2.383 0.556 -3.064", "O -4.680 1.497 2.797", "O -0.605 -3.530 0.888", "H 5.016 1.445 -0.559", "H 3.749 2.583 1.128", "H 4.431 -0.840 2.188", "H 0.954 -1.909 2.828", "H 1.591 0.231 3.656", "H -1.190 1.226 2.550", "H 0.367 3.448 0.773", "H -1.101 2.619 -0.921", "H 2.233 3.030 -2.192", "H 0.490 0.303 -3.646", "H 2.813 -0.093 -3.691", "H 1.440 -3.011 -2.721", "H 4.546 -2.097 -1.277", "H 3.416 -3.562 0.200", "H -2.765 -1.728 1.738", "H -2.170 -1.490 -0.636", "H -4.652 1.110 -0.890", "H -3.480 2.029 -0.213", "H -1.418 0.563 -2.976", "H -0.144 -3.033 0.163", "H -5.614 1.251 2.868", "H -4.355 1.013 2.006", "H -0.071 -3.345 1.676", "H -2.731 0.718 -2.152"], "intermediate 2": ["Si 4.286 1.140 -0.848", "Si 3.409 -0.328 0.759", "Si 1.980 0.909 2.147", "Si 0.263 2.042 1.008", "Si 1.069 3.178 -0.885", "Si 2.553 1.937 -2.212", "Si 1.313 0.139 -3.061", "Si 0.257 -0.824 -1.190", "Si 2.096 -1.973 -0.274", "Si -1.544 0.627 0.568", "O -2.683 1.453 1.617", "N -3.974 0.823 1.653", "O -2.676 -3.107 -0.518", "O -4.660 -1.271 -0.059", "O -1.386 -3.541 1.889", "H 5.297 0.431 -1.685", "H 4.996 2.274 -0.186", "H 4.529 -0.877 1.584", "H 1.365 0.006 3.164", "H 2.773 1.921 2.908", "H -0.164 3.130 1.951", "H 1.740 4.426 -0.410", "H -0.090 3.616 -1.718", "H 3.125 2.832 -3.265", "H 0.322 0.723 -4.020", "H 2.211 -0.717 -3.902", "H -0.497 -1.970 -1.858", "H 2.970 -2.781 -1.184", "H 1.680 -2.919 0.809", "H -1.550 -0.721 1.186", "H -2.269 0.708 -0.725", "H -4.110 0.526 2.626", "H -4.649 1.579 1.501", "H -3.379 -2.426 -0.365", "H -1.850 -3.376 1.032", "H -4.395 -0.528 0.559", "H -5.409 -1.706 0.375", "H -0.948 -2.700 2.082", "H -1.998 -2.654 -1.050"], "held point 1": ["Si 1.709 0.812 3.710", "Si -0.547 0.182 3.811", "Si -0.938 -1.545 2.265", "Si 0.182 -1.405 0.198", "Si 2.098 -0.041 0.078", "Si 2.120 1.741 1.597", "Si 0.475 3.311 1.010", "Si -1.676 2.352 0.932", "Si -1.883 2.031 3.255", "Si -1.082 -1.028 -1.742", "O -0.081 -1.478 -3.053", "N 0.251 -2.852 -3.271", "O 1.998 -2.523 -5.465", "O 1.524 0.194 -4.580", "O -3.840 -0.025 -0.086", "H 2.615 -0.347 3.959", "H 1.986 1.815 4.779", "H -0.836 -0.389 5.163", "H -2.401 -1.687 2.013", "H -0.495 -2.838 2.867", "H 0.687 -2.794 -0.057", "H 2.215 0.459 -1.323", "H 3.283 -0.916 0.318", "H 3.497 2.325 1.575", "H 0.677 4.475 1.937", "H 0.911 3.833 -0.327", "H -2.437 3.672 0.841", "H -1.515 3.127 4.213", "H -3.279 1.650 3.647", "H -2.290 -1.886 -1.836", "H -1.376 0.381 -2.069", "H -0.632 -3.363 -3.388", "H 0.691 -3.207 -2.414", "H 1.392 -2.772 -4.721", "H -3.751 -0.727 0.577", "H 0.945 0.724 -5.148", "H 0.911 -0.329 -4.016", "H -3.121 0.616 0.148", "H 2.009 -1.548 -5.398"], "intermediate 3": ["Si 1.611 -0.462 3.680", "Si -0.724 -0.656 3.632", "Si -1.357 -1.618 1.585", "Si -0.116 -0.993 -0.317", "Si 1.811 0.342 -0.047", "Si 2.247 1.158 2.110", "Si 0.991 3.122 2.378", "Si -1.260 2.677 1.844", "Si -1.724 1.462 3.809", "Si -1.322 -0.064 -2.109", "O -0.363 -0.670 -3.446", "N -0.429 -2.059 -3.762", "O 1.609 -2.469 -5.604", "O 2.306 -0.150 -4.040", "O -2.717 1.001 -0.608", "H 2.266 -1.771 3.393", "H 2.053 -0.047 5.043", "H -1.159 -1.596 4.712", "H -2.800 -1.331 1.332", "H -1.243 -3.103 1.686", "H 0.422 -2.286 -0.853", "H 1.712 1.493 -0.991", "H 2.969 -0.477 -0.511", "H 3.721 1.395 2.215", "H 1.293 3.664 3.744", "H 1.614 4.111 1.439", "H -1.845 4.015 2.277", "H -1.305 2.030 5.133", "H -3.190 1.187 3.970", "H -2.635 -0.660 -2.456", "H -1.079 1.358 -2.425", "H -1.404 -2.270 -4.009", "H -0.224 -2.589 -2.906", "H 1.288 -2.232 -6.487", "H -3.296 0.402 -0.106", "H 1.377 -0.188 -3.723", "H 2.329 -0.895 -4.673", "H -2.240 1.542 0.094", "H 0.814 -2.373 -5.004"], "saddle 3": ["Si 1.703 0.862 3.598", "Si -0.535 0.189 3.765", "Si -0.993 -1.536 2.231", "Si -0.042 -1.401 0.078", "Si 1.990 -0.217 0.024", "Si 2.078 1.660 1.425", "Si 0.510 3.310 0.847", "Si -1.723 2.590 1.065", "Si -1.875 2.070 3.352", "Si -1.409 -0.693 -1.719", "O -0.261 -1.406 -2.954", "N -0.274 -2.808 -3.177", "O 1.663 -2.934 -5.172", "O 1.666 -0.158 -4.333", "O -2.711 0.214 -0.666", "H 2.633 -0.268 3.890", "H 1.976 1.926 4.607", "H -0.782 -0.361 5.134", "H -2.475 -1.665 2.095", "H -0.524 -2.812 2.850", "H 0.373 -2.810 -0.225", "H 2.286 0.182 -1.382", "H 3.097 -1.129 0.443", "H 3.461 2.223 1.344", "H 0.837 4.508 1.683", "H 0.815 3.717 -0.559", "H -2.491 3.887 0.933", "H -1.455 3.142 4.308", "H -3.278 1.718 3.733", "H -2.494 -1.622 -2.156", "H -1.114 0.635 -2.316", "H -1.247 -3.076 -3.373", "H -0.031 -3.270 -2.292", "H 0.946 -3.021 -4.484", "H -3.228 -0.343 -0.059", "H 2.348 0.090 -3.691", "H 0.950 -0.582 -3.785", "H -2.297 1.180 0.024", "H 1.906 -1.992 -5.086"], "the products' complex": ["Si 1.803 -3.238 -0.675", "Si 0.691 -3.144 1.390", "Si -1.178 -1.710 1.241", "Si -1.449 -0.744 -0.880", "Si 0.556 0.353 -1.411", "Si 2.437 -1.071 -1.315", "Si 3.914 -0.219 0.296", "Si 2.796 -0.111 2.356", "Si 2.166 -2.280 2.996", "Si -3.433 0.567 -0.996", "O -2.491 2.173 -0.764", "N -1.985 2.467 0.527", "O -0.677 4.831 -0.092", "O -1.320 3.627 -2.658", "O -4.493 -0.858 -1.193", "H 0.909 -3.833 -1.707", "H 3.007 -4.109 -0.567", "H 0.261 -4.517 1.788", "H -2.400 -2.479 1.618", "H -1.021 -0.634 2.261", "H -1.530 -1.912 -1.811", "H 0.788 1.481 -0.466", "H 0.482 0.952 -2.776", "H 3.115 -1.124 -2.644", "H 5.112 -1.093 0.444", "H 4.387 1.135 -0.112", "H 3.651 0.525 3.397", "H 1.507 -2.257 4.332", "H 3.390 -3.122 3.107", "H -3.773 1.152 -2.333", "H -4.126 0.867 0.300", "H -2.770 2.389 1.187", "H 1.571 0.721 2.199", "H -1.326 1.726 0.796", "H -1.140 4.022 0.268", "H -0.605 3.098 -3.041", "H -1.747 3.031 -1.978", "H -4.362 -1.328 -2.030", "H -0.718 4.668 -1.055"]}, "run_times": ["search by a learned potential (OrbMol-v2) plus a model of solvation (39 atoms): 809 s on 32 vCPUs (Intel Xeon).", "convergence of saddles, with the descents to their ends, by B3LYP-D4 in C-PCM water, in PySCF, 13 runs (39 atoms): 1,257 to 6,382 s each on 16 vCPUs (AMD EPYC, Intel Xeon).", "relaxation of the lowest candidates by B3LYP-D4 in C-PCM water, in PySCF, 9 runs (26 to 39 atoms): 52 to 2,477 s each on 16 vCPUs (AMD EPYC).", "vibrations by B3LYP-D4 in C-PCM water, in PySCF, 20 runs (26 to 39 atoms): 543 to 2,322 s each on 32 vCPUs (AMD EPYC, Intel Xeon).", "def2-TZVPD single points in PySCF, in four functionals in SMD water, and in ωB97M-V also in C-PCM and a vacuum, 11 runs (39 atoms): 804 to 1,556 s each on 16 vCPUs (AMD EPYC, Intel Xeon).", "search by a learned potential (OrbMol-v2) plus a model of solvation, 3 runs (13 to 31 atoms): 37 to 330 s each on 16 vCPUs (AMD EPYC).", "relaxation of the lowest candidates by B3LYP-D4 in C-PCM water, in PySCF, 2 runs (5 to 13 atoms): 22 to 147 s each on 4 vCPUs (AMD EPYC).", "vibrations by B3LYP-D4 in C-PCM water, in PySCF, 2 runs (5 to 13 atoms): 15 to 181 s each on 4 vCPUs (AMD EPYC).", "search by a learned potential (OrbMol-v2) plus a model of solvation (5 atoms): 72 s on 4 vCPUs (AMD EPYC).", "def2-TZVPD single points in PySCF, in four functionals in SMD water, and in ωB97M-V also in C-PCM and a vacuum, 3 runs (5 to 26 atoms): 28 to 874 s each on 4 vCPUs (AMD EPYC).", "def2-TZVPD single points in PySCF, in four functionals in SMD water, and in ωB97M-V also in C-PCM and a vacuum (31 atoms): 967 s on 8 vCPUs (AMD EPYC)."]}